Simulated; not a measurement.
{"material": "amorphous SiO₂/largely crystalline HfO₂ with an oxide layer of 75% Sn and 25% Al", "family": "dipole layers between amorphous silica and largely crystalline hafnia", "design": {"dopant": "Sn", "codopant": "Al", "share": 25}, "added_cations_1e14_per_cm2": {"Al": 1.81, "Sn": 5.44}, "method": "Learned potentials made this structure. NEP89 quenched the two films, and PET-MAD relaxed them, and then, with every mass set to 25 u, melted the middle of the stack at 5000 K, held it at 3200 K for 4.5 ps, cooled it to 1400 K in 9 ps and then to 100 K, and relaxed it. r²SCAN at 500 eV (PAW, Γ point, dipole correction) then relaxed it for up to 12 steps, towards 0.12 eV/Å. Atoms tagged 0 stayed where the potentials put them, and those tagged 2 moved as one body. The undoped stacks' and crystalline oxides' values were calculated beforehand in the DFT code, with the same PAW files. A threshold shift is the vacuum step of a blank, which is the same stack with a layer of HfO₂, less this stack's.", "check_against_measurements": "This method missed its check: for six elements, differences between mean shifts were 0.32 V off, where 0.25 was allowed and predicting no change gives 0.44. That supports a large change's direction, and not its size. The other quantities are unchecked. Measured with Al alone, in other stacks: +40 mV for each 10¹⁴/cm² (Suarez-Segovia et al., IEEE Electron Device Letters), and +0.12 V for 0.56 nm of its oxide (Zheng et al., IEEE Transactions on Electron Devices, 2022). No measured shift was compared for Sn.", "limits": "There is no silicon channel, gate metal or fixed charge, and the layer was put at the interface by hand. The potentials have no explicit long-range electrostatics. PET-MAD's energies favour large dipoles more than r²SCAN's do, so it probably exaggerates differences between layers. The slab's free faces can set its gap. The melt's height is fixed by an assumed volume for each oxide, which the added thickness mostly repeats.", "note": "This is one small glass. Its step scatters from glass to glass by 0.6 to 1.2 V, depending on the layer, so only the mean of many is a prediction. A state's shares are as the DFT code divides it among the atoms, and another division would give other shares.", "zero_of_the_shifts": "The blank only adds HfO₂ to HfO₂, which should shift nothing, yet its vacuum step lies 0.26 ± 0.05 V from that of the stack with no layer, for an unknown cause. So the zero of these shifts is unsure by about that much, and those from the blank were mostly more negative than the measured ones.", "threshold_shift_of_all_cells_V": {"mean": 0.015, "standard_error": 0.067, "cells": 117, "mean_from_the_stack_with_no_layer": 0.282}, "r2SCAN": {"vacuum_step_hafnia_less_silica_eV": -1.911, "slab_gap_eV": 2.819, "highest_filled_state_shares": {"O": 0.95, "Si": 0.04, "Hf": 0.0, "Sn": 0.0, "Al": 0.01}, "lowest_empty_state_shares": {"O": 0.58, "Si": 0.06, "Hf": 0.02, "Sn": 0.34, "Al": 0.01}, "threshold_shift_V": -0.013, "largest_force_left_eV_per_angstrom": 0.145, "dopants": {"Al": {"effective_coordination_number": 3.85, "oxygen_bond_angstrom": 1.757, "share_of_its_oxygens_on_Si": 0.88, "share_of_its_oxygens_on_Hf": 0.12}, "Sn": {"effective_coordination_number": 4.83, "oxygen_bond_angstrom": 2.038, "share_of_its_oxygens_on_Si": 0.5, "share_of_its_oxygens_on_Hf": 0.58}}, "Si_O_Si_bridges": 38, "oxygens_on_one_Si": 20, "O_O_bonds": 0}, "structure_from_the_learned_potentials": {"cell_angstrom": [10.5, 10.5, 29.0], "elements": "O O O O O Si O Si O O O O Si O Si O Si O Si O O O O Si O Si Si Si O Si O O O Si O Si Si O Si Si O O Si O O Si O Si O O O O O O O Si Si O O O O Si O O O O O O Si O O Si O O O O Hf O Hf Hf Hf Hf O O O O O O O Hf O O O O O O Hf O Hf Hf O O O O O O Hf O O O O Hf O Hf O O O Hf O Hf O O O O Hf O O O O O Hf Hf Hf O O Hf Hf O O Hf O Hf Hf Hf O Sn O Sn O O Sn O Al Sn O O O Sn O O O O O O Al Sn O", "tags": "11101000101010011001111111101001000111111101001000110011101000000100001011211122222121222121112122121111212211212121222222112212221211111211211211111111111111111111111", "positions_angstrom": [[4.683, 0.988, 10.597], [2.669, 7.307, 9.459], [5.601, 4.949, 13.133], [7.817, 4.798, 7.943], [0.732, 3.291, 12.21], [1.522, 1.25, 6.192], [5.402, 3.393, 7.686], [4.64, 0.647, 6.324], [8.748, 2.503, 11.115], [2.52, 8.545, 5.372], [3.87, 4.762, 9.681], [1.077, 5.396, 6.673], [5.643, 0.502, 9.378], [9.558, 6.74, 7.904], [8.636, 4.002, 6.787], [0.955, 0.595, 11.588], [3.75, 6.333, 10.154], [3.071, 0.876, 6.078], [10.462, 2.067, 8.546], [5.265, 6.854, 9.76], [2.532, 9.826, 9.853], [7.838, 7.333, 9.767], [4.999, 10.321, 12.885], [0.502, 5.534, 16.512], [1.922, 9.303, 15.318], [1.507, 9.631, 11.162], [8.395, 1.183, 10.303], [1.106, 8.886, 6.09], [7.484, 6.559, 14.896], [4.436, 5.568, 5.691], [0.708, 10.421, 5.63], [0.601, 2.994, 9.647], [4.964, 9.688, 5.69], [10.241, 6.297, 6.485], [1.336, 2.779, 5.587], [5.795, 8.947, 13.095], [5.728, 3.533, 13.868], [8.251, 10.311, 11.199], [4.545, 1.254, 12.202], [8.243, 7.872, 14.385], [4.448, 3.364, 14.892], [9.324, 5.144, 10.141], [2.011, 4.146, 6.219], [0.279, 8.693, 10.627], [1.316, 8.785, 7.716], [4.153, 4.334, 8.171], [3.039, 1.734, 12.575], [5.995, 3.208, 6.162], [0.04, 7.7, 5.707], [4.352, 5.691, 7.312], [3.536, 6.349, 11.714], [7.071, 9.012, 14.074], [7.597, 3.036, 6.056], [9.241, 5.176, 5.818], [5.993, 9.392, 9.424], [1.377, 1.859, 12.569], [6.298, 7.983, 10.108], [9.753, 3.099, 7.528], [6.43, 8.265, 11.715], [5.626, 4.54, 5.297], [3.855, 8.33, 7.611], [4.02, 8.399, 5.982], [4.667, 7.1, 5.245], [5.421, 1.825, 5.558], [1.115, 1.322, 7.738], [6.983, 1.357, 9.508], [2.792, 3.655, 7.572], [5.012, 0.698, 7.908], [2.661, 8.774, 8.634], [3.067, 4.83, 5.177], [5.612, 2.327, 12.778], [8.626, 5.834, 8.873], [9.237, 5.53, 20.186], [5.585, 2.971, 20.053], [2.192, 2.02, 23.821], [0.48, 5.311, 18.207], [3.954, 9.3, 19.705], [7.752, 5.296, 18.136], [7.442, 8.417, 23.394], [2.19, 5.831, 22.299], [0.441, 8.418, 23.397], [0.442, 3.167, 23.396], [7.442, 6.944, 22.006], [9.798, 0.682, 16.455], [0.441, 9.669, 21.812], [2.154, 8.264, 19.886], [0.442, 1.696, 22.007], [5.692, 7.272, 23.82], [0.442, 4.419, 21.814], [3.298, 3.871, 16.316], [9.189, 9.711, 23.768], [3.949, 7.759, 18.136], [2.215, 5.57, 20.169], [9.176, 8.255, 20.001], [9.19, 2.02, 23.82], [9.039, 3.01, 19.836], [3.942, 8.417, 23.398], [7.44, 1.694, 22.006], [5.65, 1.492, 18.624], [5.691, 5.831, 22.298], [4.077, 2.784, 17.977], [2.258, 2.983, 19.899], [5.617, 5.534, 19.914], [5.656, 5.442, 16.722], [2.191, 7.27, 23.823], [9.288, 0.308, 19.897], [5.69, 0.582, 22.296], [9.191, 7.27, 23.822], [5.717, 0.26, 20.219], [7.489, 7.87, 18.1], [3.939, 4.417, 21.815], [0.44, 9.454, 19.717], [7.441, 9.668, 21.811], [2.176, 6.813, 18.442], [3.939, 9.667, 21.813], [1.171, 10.299, 17.98], [2.189, 9.712, 23.771], [2.19, 0.582, 22.297], [0.442, 6.945, 22.008], [9.191, 0.582, 22.295], [5.691, 2.021, 23.821], [5.69, 4.463, 23.773], [0.213, 8.059, 18.047], [7.073, 3.493, 14.776], [7.441, 3.166, 23.397], [3.941, 1.695, 22.008], [1.185, 4.283, 15.74], [3.941, 6.944, 22.01], [7.439, 4.418, 21.814], [2.188, 4.462, 23.774], [7.336, 4.09, 19.708], [9.192, 5.831, 22.298], [7.466, 9.384, 19.659], [9.174, 3.218, 16.542], [3.309, 5.154, 17.945], [2.295, 1.461, 18.435], [3.877, 4.173, 19.684], [9.191, 4.46, 23.77], [2.164, 0.298, 20.206], [8.908, 1.707, 18.133], [5.692, 9.712, 23.77], [0.388, 3.933, 19.759], [9.149, 6.764, 18.566], [3.941, 3.166, 23.398], [5.724, 8.276, 19.82], [8.974, 8.514, 11.273], [4.026, 0.214, 18.262], [5.747, 6.781, 18.234], [4.682, 7.877, 13.653], [2.187, 2.138, 16.456], [2.592, 7.974, 14.099], [9.47, 5.958, 16.366], [4.365, 6.091, 13.185], [7.6, 4.907, 16.058], [9.017, 7.571, 12.949], [7.306, 0.271, 18.167], [3.043, 6.078, 14.356], [0.279, 2.355, 15.693], [9.349, 8.521, 15.362], [9.466, 0.917, 9.101], [7.15, 2.777, 18.088], [0.405, 2.361, 18.4], [1.57, 6.73, 16.433], [0.789, 1.472, 14.048], [10.086, 3.625, 10.885], [0.269, 9.39, 16.368], [2.217, 8.904, 12.417]]}, "structure_after_r2SCAN": {"cell_angstrom": [10.5, 10.5, 29.0], "elements": "O O O O O Si O Si O O O O Si O Si O Si O Si O O O O Si O Si Si Si O Si O O O Si O Si Si O Si Si O O Si O O Si O Si O O O O O O O Si Si O O O O Si O O O O O O Si O O Si O O O O Hf O Hf Hf Hf Hf O O O O O O O Hf O O O O O O Hf O Hf Hf O O O O O O Hf O O O O Hf O Hf O O O Hf O Hf O O O O Hf O O O O O Hf Hf Hf O O Hf Hf O O Hf O Hf Hf Hf O Sn O Sn O O Sn O Al Sn O O O Sn O O O O O O Al Sn O", "tags": "11101000101010011001111111101001000111111101001000110011101000000100001011211122222121222121112122121111212211212121222222112212221211111211211211111111111111111111111", "positions_angstrom": [[4.657, 1.092, 10.482], [2.646, 7.29, 9.434], [5.848, 5.152, 12.762], [7.817, 4.798, 7.943], [0.695, 3.286, 12.245], [1.522, 1.25, 6.192], [5.402, 3.393, 7.686], [4.64, 0.647, 6.324], [8.738, 2.536, 11.119], [2.52, 8.545, 5.372], [3.888, 4.788, 9.684], [1.077, 5.396, 6.673], [5.668, 0.548, 9.347], [9.558, 6.74, 7.904], [8.636, 4.002, 6.787], [1.062, 0.576, 11.579], [3.778, 6.371, 10.12], [3.071, 0.876, 6.078], [10.462, 2.067, 8.546], [5.276, 6.906, 9.671], [2.622, 9.802, 9.875], [7.845, 7.369, 9.751], [4.98, 10.496, 12.768], [0.558, 5.977, 15.931], [2.227, 9.665, 15.068], [1.556, 9.592, 11.142], [8.39, 1.225, 10.294], [1.106, 8.886, 6.09], [7.413, 7.009, 14.74], [4.436, 5.568, 5.691], [0.708, 10.421, 5.63], [0.588, 2.987, 9.667], [4.964, 9.688, 5.69], [10.241, 6.297, 6.485], [1.336, 2.779, 5.587], [5.823, 9.163, 13.001], [5.963, 3.736, 13.512], [8.249, 10.357, 11.19], [4.589, 1.426, 12.065], [8.303, 8.266, 14.249], [4.767, 3.584, 14.613], [9.327, 5.169, 10.148], [2.011, 4.146, 6.219], [0.313, 8.765, 10.474], [1.316, 8.785, 7.716], [4.153, 4.334, 8.171], [3.1, 1.926, 12.468], [5.995, 3.208, 6.162], [0.04, 7.7, 5.707], [4.352, 5.691, 7.312], [3.641, 6.484, 11.69], [7.136, 9.386, 13.888], [7.597, 3.036, 6.056], [9.241, 5.176, 5.818], [6.045, 9.45, 9.42], [1.45, 1.873, 12.503], [6.297, 8.023, 10.08], [9.753, 3.099, 7.528], [6.366, 8.302, 11.687], [5.626, 4.54, 5.297], [3.855, 8.33, 7.611], [4.02, 8.399, 5.982], [4.667, 7.1, 5.245], [5.421, 1.825, 5.558], [1.115, 1.322, 7.738], [7.001, 1.41, 9.478], [2.792, 3.655, 7.572], [5.012, 0.698, 7.908], [2.661, 8.774, 8.634], [3.067, 4.83, 5.177], [5.735, 2.486, 12.491], [8.626, 5.834, 8.873], [9.382, 6.115, 19.62], [5.711, 3.497, 19.572], [2.288, 2.555, 23.29], [0.614, 5.827, 17.611], [4.06, 9.838, 19.176], [7.829, 5.851, 17.633], [7.538, 8.953, 22.863], [2.286, 6.366, 21.768], [0.537, 8.954, 22.866], [0.538, 3.702, 22.866], [7.538, 7.48, 21.475], [9.825, 1.226, 16.065], [0.537, 10.204, 21.281], [2.282, 8.798, 19.379], [0.538, 2.231, 21.476], [5.789, 7.808, 23.29], [0.538, 4.954, 21.283], [3.534, 4.514, 15.749], [9.285, 10.247, 23.237], [4.048, 8.253, 17.567], [2.271, 6.121, 19.639], [9.268, 8.824, 19.389], [9.286, 2.555, 23.289], [9.139, 3.576, 19.35], [4.038, 8.953, 22.867], [7.536, 2.23, 21.475], [5.743, 2.036, 18.118], [5.787, 6.366, 21.768], [4.195, 3.326, 17.547], [2.348, 3.539, 19.41], [5.707, 6.07, 19.395], [5.668, 5.697, 16.322], [2.287, 7.806, 23.292], [9.406, 0.863, 19.408], [5.786, 1.117, 21.765], [9.287, 7.806, 23.291], [5.794, 0.782, 19.7], [7.521, 8.373, 17.578], [4.035, 4.952, 21.284], [0.564, 9.995, 19.176], [7.537, 10.204, 21.28], [2.247, 7.355, 17.946], [4.035, 10.203, 21.282], [1.284, 10.866, 17.46], [2.285, 10.248, 23.24], [2.287, 1.118, 21.766], [0.538, 7.481, 21.476], [9.287, 1.118, 21.764], [5.787, 2.557, 23.29], [5.787, 4.998, 23.242], [0.434, 8.538, 17.547], [7.363, 3.782, 14.333], [7.537, 3.702, 22.866], [4.037, 2.23, 21.477], [1.212, 4.77, 15.097], [4.037, 7.479, 21.479], [7.535, 4.953, 21.282], [2.284, 4.997, 23.243], [7.428, 4.623, 19.201], [9.288, 6.367, 21.767], [7.518, 9.888, 19.136], [9.294, 3.777, 16.135], [3.351, 5.685, 17.446], [2.429, 2.044, 17.928], [3.981, 4.701, 19.161], [9.287, 4.996, 23.239], [2.266, 0.837, 19.681], [9.0, 2.209, 17.71], [5.788, 10.248, 23.239], [0.493, 4.497, 19.226], [9.257, 7.336, 17.978], [4.037, 3.702, 22.867], [5.79, 8.787, 19.298], [9.023, 8.584, 11.116], [4.13, 0.75, 17.742], [5.825, 7.237, 17.669], [4.761, 8.08, 13.646], [2.322, 2.78, 16.0], [2.708, 8.025, 14.136], [9.548, 6.433, 15.802], [4.662, 6.315, 13.045], [7.705, 5.22, 15.659], [9.114, 7.83, 12.878], [7.398, 0.795, 17.691], [3.457, 6.102, 14.332], [0.397, 2.872, 15.321], [9.378, 9.025, 15.202], [9.473, 0.923, 9.114], [7.252, 3.319, 17.573], [0.51, 2.91, 17.892], [1.624, 7.199, 15.759], [0.896, 1.466, 14.008], [10.073, 3.651, 10.887], [0.448, 10.054, 15.789], [2.114, 8.744, 12.396]]}, "run_times": ["melt and quench of 2 cells with the learned potential PET-MAD, 64 runs (167 atoms): 3,048 to 6,376 s each on 4 vCPUs (AMD EPYC, Intel Xeon).", "r²SCAN relaxation, 128 runs (167 atoms): 121 to 1,069 s each on 16 vCPUs (AMD EPYC, Intel Xeon).", "HSE06 single point, 2 runs (167 atoms): 649 to 962 s each on 16 vCPUs (Intel Xeon)."]}